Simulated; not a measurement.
{"formula": "LiGeTaO5", "space_group": "P2_1/c", "property": "phonon spectrum", "method": {"name": "harmonic phonons by finite displacements in r²SCAN", "program": "The DFT code for the forces and phonopy 4.13 for the interpolation, with our own scripts for the force constants and sums", "known_error": "In our tests of r²SCAN on insulators without moments, the highest optical frequency at Γ, without any longitudinal shift, was typically 1.3% from the measured one (91 crystals) and the entropy at 298 K 1.2% (62), with nine in ten within about 6 and 4%, but one soft polar mode was 30% too low."}, "notes": ["The force constants are from frozen waves at 8 distinct wavevectors, on a superlattice that is at least 15 Å across.", "The LO–TO splitting is from Born charges and ε∞ found by perturbation theory with r²SCAN.", "The optical frequencies at Γ are without the shift of the longitudinal modes.", "The sums over the modes are given whether or not the crystal survives to each temperature, and leave out anharmonicity and thermal expansion.", "An instability between the calculated wavevectors could be missed, as could a weak one to a uniform strain.", "The Debye temperature is that of a Debye spectrum with the same mean frequency, and can lie far from the usual one, which rests on the sound waves.", "The dispersion's lines are in the reciprocal axes of the conventional cell, and run from Γ up to the wave that doubles the primitive cell. A point with * is interpolated, which is least sure for the lowest branches, and can make a real mode imaginary. At ζ = 0 the longitudinal modes have their shift for that direction. Only the lowest and the highest modes are listed, and … stands for the rest.", "Wavevectors q are in the reciprocal axes of the conventional cell.", "The values leave out spin–orbit coupling.", "The remaining notes are on the crystal's structure and ground state.", "In a wide-gap oxide of Ti, V, Nb, Ta, Mo or W, the gap in r²SCAN is typically 0 to 15% below the measured edge of absorption, by our tests."], "structure": {"cell": {"a": 7.597, "b": 8.067, "c": 7.535, "beta": 119.61}, "sites": [["Li", "4e", 0.25, 0.0585, 0.4551], ["Ge", "4e", 0.2498, 0.1126, 0.0082], ["Ta", "4e", 0.2495, 0.7411, 0.2421], ["O", "4e", 0.0516, 0.2443, 0.3994], ["O", "4e", 0.2456, 0.511, 0.6959], ["O", "4e", 0.2515, 0.5129, 0.3204], ["O", "4e", 0.2512, 0.6809, 0.9993], ["O", "4e", 0.449, 0.2451, 0.6005]], "relaxed_in": "r²SCAN", "starting_structure": "a measured one from the Crystallography Open Database"}, "values": {"has_imaginary_modes": false, "highest_frequency_cm-1": 972, "optical_frequencies_at_gamma_cm-1": [59, 70, 70, 90, 92, 98, 125, 126, 136, 137, 139, 142, 156, 167, 172, 178, 184, 191, 198, 202, 203, 213, 216, 220, 221, 235, 238, 240, 241, 247, 252, 255, 261, 262, 277, 280, 282, 291, 292, 292, 295, 304, 315, 317, 321, 333, 353, 358, 366, 369, 381, 384, 384, 394, 406, 410, 419, 420, 425, 441, 443, 453, 454, 477, 479, 489, 490, 496, 514, 525, 526, 535, 547, 559, 569, 714, 715, 725, 725, 753, 758, 759, 765, 776, 781, 799, 880, 883, 905, 936, 945, 965, 965], "highest_longitudinal_frequency_at_gamma_cm-1": 971, "frequencies_at_zone_boundary_cm-1": {"q = (1/2, 1/2, 0)": [46, 46, 72, 72, 80, 80, 93, 93, 98, 98, 140, 140, 148, 148, 156, 156, 159, 159, 162, 162, 173, 173, 184, 184, 207, 207, 221, 221, 239, 239, 245, 245, 251, 251, 260, 260, 269, 269, 282, 282, 289, 289, 312, 312, 325, 325, 338, 338, 344, 344, 362, 362, 366, 366, 385, 385, 412, 412, 414, 414, 435, 435, 440, 440, 453, 453, 474, 474, 494, 494, 516, 516, 530, 530, 538, 538, 563, 563, 716, 716, 740, 740, 754, 754, 772, 772, 783, 783, 866, 866, 909, 909, 938, 938, 971, 971], "q = (0, 1/2, 0)": [49, 49, 53, 53, 85, 85, 91, 91, 112, 112, 139, 139, 145, 145, 148, 148, 168, 168, 169, 169, 173, 173, 203, 203, 214, 214, 228, 228, 237, 237, 245, 245, 252, 252, 253, 253, 273, 273, 276, 276, 284, 284, 295, 295, 312, 312, 318, 318, 354, 354, 366, 366, 380, 380, 384, 384, 404, 404, 418, 418, 429, 429, 444, 444, 453, 453, 485, 485, 495, 495, 515, 515, 529, 529, 550, 550, 564, 564, 714, 714, 726, 726, 759, 759, 767, 767, 788, 788, 872, 872, 909, 909, 945, 945, 967, 967], "q = (1/2, 0, 0)": [49, 50, 58, 59, 80, 82, 99, 103, 115, 118, 119, 127, 143, 146, 149, 150, 152, 152, 153, 161, 180, 189, 199, 200, 202, 216, 227, 231, 231, 235, 243, 243, 247, 250, 256, 263, 272, 280, 281, 289, 295, 298, 308, 309, 312, 317, 334, 336, 354, 356, 365, 366, 381, 381, 388, 390, 393, 402, 414, 415, 426, 428, 443, 445, 454, 462, 473, 474, 485, 492, 507, 516, 523, 526, 535, 543, 560, 568, 715, 716, 734, 746, 753, 754, 770, 776, 779, 789, 866, 890, 903, 910, 936, 937, 965, 970], "q = (0, 0, 1/2)": [67, 67, 80, 80, 97, 97, 100, 100, 118, 118, 125, 125, 142, 142, 146, 146, 159, 159, 162, 162, 186, 186, 194, 194, 210, 210, 229, 229, 231, 231, 240, 240, 253, 253, 262, 262, 289, 289, 294, 294, 302, 302, 316, 316, 329, 329, 337, 337, 353, 353, 365, 365, 372, 372, 391, 391, 396, 396, 405, 405, 420, 420, 424, 424, 456, 456, 463, 463, 495, 495, 507, 507, 535, 535, 536, 536, 683, 683, 695, 695, 734, 734, 764, 764, 765, 765, 790, 790, 877, 877, 899, 899, 953, 953, 955, 955], "q = (1/2, 0, 1/2)": [68, 68, 76, 76, 89, 89, 107, 107, 119, 119, 131, 131, 141, 141, 153, 153, 156, 156, 167, 167, 168, 168, 199, 199, 212, 212, 224, 224, 234, 234, 239, 239, 249, 249, 270, 270, 279, 279, 290, 290, 305, 305, 314, 314, 325, 325, 340, 340, 352, 352, 363, 363, 372, 372, 386, 386, 396, 396, 405, 405, 422, 422, 432, 432, 459, 459, 462, 462, 494, 494, 509, 509, 529, 529, 539, 539, 684, 684, 706, 706, 741, 741, 745, 745, 766, 766, 789, 789, 878, 878, 899, 899, 953, 953, 955, 955], "q = (0, 1/2, 1/2)": [73, 73, 78, 78, 88, 88, 107, 107, 110, 110, 137, 137, 138, 138, 146, 146, 157, 157, 169, 169, 173, 173, 197, 197, 210, 210, 217, 217, 248, 248, 250, 250, 255, 255, 260, 260, 264, 264, 287, 287, 308, 308, 319, 319, 320, 320, 341, 341, 357, 357, 363, 363, 368, 368, 369, 369, 399, 399, 405, 405, 432, 432, 439, 439, 461, 461, 464, 464, 500, 500, 504, 504, 530, 530, 534, 534, 682, 682, 695, 695, 734, 734, 762, 762, 769, 769, 786, 786, 871, 871, 894, 894, 948, 948, 965, 965], "q = (1/2, 1/2, 1/2)": [77, 77, 81, 81, 94, 94, 100, 100, 132, 132, 133, 133, 139, 139, 142, 142, 153, 153, 155, 155, 184, 184, 188, 188, 214, 214, 214, 214, 246, 246, 255, 255, 255, 255, 265, 265, 271, 271, 272, 272, 302, 302, 320, 320, 328, 328, 329, 329, 357, 357, 362, 362, 372, 372, 375, 375, 396, 396, 400, 400, 435, 435, 440, 440, 459, 459, 469, 469, 499, 499, 506, 506, 527, 527, 535, 535, 695, 695, 695, 695, 741, 741, 746, 746, 767, 767, 778, 778, 880, 880, 896, 896, 955, 955, 956, 956]}, "dispersion_cm-1": {"(ζ, 0, 0)": {"ζ = 0": [0, 0, 0, 59, 70, 70, 90, 92, 98, 125, 126, 136, 137, 139, 142, 156, 167, "…", 907, 936, 946, 965, 965], "ζ = 1/4*": [29, 36, 57, 80, 82, 85, 94, 100, 110, 112, 115, 129, 136, 138, 139, "…", 908, 936, 943, 965, 969], "ζ = 1/2": [49, 50, 58, 59, 80, 82, 99, 103, 115, 118, 119, 127, 143, 146, 149, "…", 910, 936, 937, 965, 970]}, "(0, ζ, 0)": {"ζ = 0": [0, 0, 0, 59, 70, 70, 90, 92, 98, 125, 131, 136, 138, 139, 142, 156, 167, "…", 920, 936, 945, 965, 972], "ζ = 1/4*": [29, 31, 54, 58, 66, 81, 91, 93, 97, 129, 132, 137, 140, 143, 144, "…", 916, 940, 946, 965, 970], "ζ = 1/2": [49, 49, 53, 53, 85, 85, 91, 91, 112, 112, 139, 139, 145, 145, 148, 148, 168, 168, 169, 169, 173, 173, 203, 203, 214, 214, 228, 228, 237, 237, "…", 788, 788, 872, 872, 909, 909, 945, 945, 967, 967]}, "(0, 0, ζ)": {"ζ = 0": [0, 0, 0, 59, 70, 70, 90, 98, 99, 125, 126, 137, 139, 142, 156, 163, 167, "…", 912, 936, 948, 965, 965], "ζ = 1/4*": [39, 50, 74, 80, 81, 85, 91, 102, 104, 118, 125, 130, 135, 139, 142, "…", 907, 942, 947, 962, 965], "ζ = 1/2": [67, 67, 80, 80, 97, 97, 100, 100, 118, 118, 125, 125, 142, 142, 146, 146, 159, 159, 162, 162, 186, 186, 194, 194, 210, 210, 229, 229, 231, 231, "…", 790, 790, 877, 877, 899, 899, 953, 953, 955, 955]}}, "density_of_states": {"bin_width_cm-1": 50, "percent_of_modes": [1, 7, 8, 8, 9, 9, 7, 9, 7, 6, 6, 1, 1, 1, 4, 6, 0, 3, 3, 2]}, "mean_frequency_cm-1": 396, "mean_frequency_by_element_cm-1": {"Li": 354, "Ge": 305, "Ta": 180, "O": 466}, "debye_temperature_of_the_mean_frequency_K": 760, "widest_gap_cm-1": 62, "branch_groups": [{"branches": 88, "range_cm-1": [0, 799], "kinetic_energy_percent": {"O": 60, "Li": 14, "Ta": 14, "Ge": 13}}, {"branches": 4, "range_cm-1": [861, 920], "kinetic_energy_percent": {"O": 95}}, {"branches": 4, "range_cm-1": [935, 972], "kinetic_energy_percent": {"O": 94}}], "zero_point_energy_meV_per_atom": 73.7, "vibrational_free_energy_meV_per_atom": {"50 K": 74, "100 K": 72, "200 K": 64, "298 K": 48, "600 K": -34, "1000 K": -197}, "vibrational_entropy_J_per_K_mol_atoms": {"50 K": 1.2, "100 K": 4.5, "200 K": 11.9, "298 K": 18.4, "600 K": 32.9, "1000 K": 44.9}, "isochoric_heat_capacity_J_per_K_mol_atoms": {"50 K": 2.6, "100 K": 7.3, "200 K": 14.3, "298 K": 18.2, "600 K": 22.7, "1000 K": 24.0}, "isochoric_specific_heat_at_298_K_J_per_g_K": 0.428, "mean_on_site_force_constant_N_per_m": {"Li": 58, "Ge": 590, "Ta": 530, "O": 267}, "rms_displacement_along_one_axis_at_298_K_Å": {"Li": 0.129, "Ge": 0.069, "Ta": 0.063, "O": 0.092}, "rms_displacement_along_one_axis_at_0_K_Å": {"Li": 0.09, "Ge": 0.035, "Ta": 0.028, "O": 0.058}, "rms_displacement_by_axis_at_298_K_Å": {"Li": {"a": 0.144, "b": 0.093, "c": 0.145}, "Ge": {"a": 0.07, "b": 0.061, "c": 0.077}, "Ta": {"a": 0.061, "b": 0.066, "c": 0.061}, "O": {"a": 0.096, "b": 0.083, "c": 0.095}}}, "ground_state": {"method": "r²SCAN", "program": "dft", "energy_above_hull_meV_per_atom": 5, "magnetic_order": "none"}, "notes_on_the_results": {"notes": ["The zone's boundary is listed only where a wave doubles the cell. The softest mode there has 75% of its kinetic energy on Ta and 13% on O, and moves the atoms mostly along c. Ta moves furthest."]}, "run_times": {"this_property": ["r²SCAN single point (32 atoms, 32 k-points): 31 s on 4 vCPUs (AMD EPYC).", "r²SCAN single point, 218 runs: from 10 s (32 atoms, 32 k-points) to 31 s (64 atoms, 16 k-points) on 16 vCPUs (AMD EPYC), summing to 73 min.", "r²SCAN DFPT permittivity and Born charges with their ground state (32 atoms, 3×3×3 k-mesh, further k-points of its own for the field's response): 36 s on 16 vCPUs (AMD EPYC).", "phonopy, phonon spectrum and thermal properties from given force constants (32 atoms): 11 s on 4 vCPUs (AMD EPYC).", "phonopy, phonon density of states from given force constants (32 atoms): 4 s on 4 vCPUs (AMD EPYC).", "phonopy, phonon dispersion from given force constants (32 atoms): 2 s on 4 vCPUs (AMD EPYC).", "Together these used 20 vCPU-hours."]}}